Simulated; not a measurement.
{"formula": "SrGaN", "space_group": "P4/nmm", "property": "optical response and colour of a metal", "method": {"name": "r²SCAN", "program": "dft", "known_error": "In our tests on 21 metals, its reflectance near 633 nm missed the measured one by 4 percentage points in the median, but by 19 to 28 in copper, TiN and AuAl₂, and in an earlier test by 38 in VN."}, "notes": ["The spectrum is that of independent particles, without local fields or spin–orbit coupling. The free electrons' damping isn't calculated, but taken as 0.1 eV. The transitions between bands are smeared by 0.1 eV, and their lifetimes, which would smooth peaks and dips, are left out.", "A reflectance is a flat surface's at normal incidence, and the colour is that of its mirror reflection in daylight. They and ε are means over polarisations. The film is free-standing and has that mean ε, and the sunlight is AM1.5G. The sphere is far smaller than the wavelength, and a value for a range is a mean over photon energy. The dip is the lowest clear local minimum from 390 to 750 nm, and its place is only rough.", "The lowest plasmon is taken as the first energy at which ε₁ rises through zero with an ε₂ under 2, or under 5 if that zero is sharp. The strongest peak of energy loss can lie far higher."], "structure": {"origin_choice": 2, "cell": {"a": 3.805, "c": 7.744}, "sites": [["Sr", "2c", 0.25, 0.25, 0.1567], ["Ga", "2c", 0.25, 0.25, 0.5813], ["N", "2c", 0.25, 0.25, 0.8188]], "relaxed_in": "r²SCAN", "starting_structure": "a calculated one, made by putting other elements into a structure from the Materials Project or the Crystallography Open Database and relaxing it with the learned potential PET-OMat"}, "values": {"unscreened_plasma_energy_of_free_electrons_eV": 3.41, "least_unscreened_plasma_energy_over_polarisations_eV": 1.98, "polarisation_of_plasmon_and_onset": "across c", "lowest_plasmon_eV": 0.77, "interband_onset_eV": 0.76, "width_of_clear_window_above_plasmon_eV": 0.0, "reflectance_percent": {"450 nm": 19, "550 nm": 25, "633 nm": 40, "650 nm": 43}, "permittivity_at_633_nm": {"ε1": 1.5, "ε2": 5.1}, "dip_in_reflectance": {"wavelength_nm": 460, "reflectance_percent": 19}, "interband_ε2": {"0.5 eV": 0.01, "0.75 eV": 0.49, "1 eV": 20, "1.25 eV": 12, "1.5 eV": 5.7, "2 eV": 4.9, "3 eV": 5.0, "5 eV": 7.2}, "colour_CIELAB": {"L*": 59, "a*": 11, "b*": 12, "C*": 17}, "sunlight_absorbed_by_an_opaque_piece_percent": 59, "daylight_through_a_10_nm_film_percent": 63, "width_of_hyperbolic_range_eV": 0.31, "absorption_of_a_small_sphere_in_water_um2_per_um3": {"400 to 700 nm": 23, "700 to 1350 nm": 8.6}, "mean_interband_ε2_from_800_to_2500_nm": 8.6}, "ground_state": {"method": "r²SCAN", "program": "dft", "energy_above_hull_meV_per_atom": 22, "magnetic_order": "none"}, "notes_on_the_results": {"notes": ["The free electrons' plasma energy is 3.41 eV (3.9 across c and 2.0 along c). The plasmon is given for light polarised across c, where the crystal conducts best. With the transitions between bands, the lowest plasmon lies at 0.77 eV, where that polarisation's ε₁ rises through zero and ε₂, with the free electrons' part, is 4.8. With such a loss a zero counts only if its width is under a fifth of its energy, and this one's width is 0.07 eV, which depends on the assumed damping. By axis, the lowest plasmons are: 0.77 eV across c and 0.63 eV along c.", "Up to 8 eV, the mean ε₂ of the transitions between bands has local peaks of 21 at 1.1 eV, 5.4 at 3.2 eV and 7.2 at 5.0 eV. For light polarised across c, the ε₂ of the transitions between bands first reaches 1 at 0.76 eV. It is over 1 at the plasmon, so no clear window, in which it would stay under 1, opens there.", "At 633 nm, by axis, ε is −2.0 + 3.7i across c and 8.6 + 8.1i along c. Depending on the polarisation, it reflects 43% across c and 33% along c, a contrast of 9 points by the unrounded values.", "Between 0.5 and 5 eV, a small sphere of it in water absorbs with its most prominent peak at 1.93 eV, where its cross-section for each volume is 36 μm² per μm³ and ε is −2.3 + 3.8i for the polarisation that absorbs most. The sphere's plasmon needs ε₁ near −3.5 and a small ε₂.", "From 1.40 eV to 1.71 eV the crystal is hyperbolic: ε₁ is negative for one polarisation and positive for another, and in both larger in size than ε₂. The loss matters least at 1.56 eV, where ε is −7.7 + 7.0i across c and 13 + 2.8i along c. Its lower end is set by the negative ε₁, and just beyond it ε is −11 + 11i across c. Its upper end is set by the negative ε₁, and just beyond it ε is −4.9 + 5.0i across c."]}, "run_times": {"this_property": ["r²SCAN single point with independent-particle optics (6 atoms, 512 k-points, 74 bands, k·p interpolation between the k-points): 42 s on 4 vCPUs (AMD EPYC)."]}}